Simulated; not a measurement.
{"formula": "La4PdCu", "space_group": "P4/mcc", "property": "Bader charges", "method": {"name": "r²SCAN, with Bader's analysis of the density", "program": "our DFT code", "known_error": "In our tests on over 100 crystals, our DFT code's and VASP's mean charges of an element differed by 0.01 e in the median, and by about 0.3 e at most, in perchlorates, where our DFT code's match a calculation with all the electrons."}, "notes": ["A Bader charge is not an oxidation state: in a salt it's usually smaller, and in an alloy it also counts how the atoms share the space.", "Our own script averages the atoms' charges, and gives any maximum of the density on a bond between two like atoms of a non-metal or metalloid to those atoms.", "Electrons between the atoms, as in an electride, count as an atom's unless the density has a maximum there."], "caution": "The crystal's structure or ground state is in some doubt; see the notes after the results.", "values": {"mean_charges_e": {"La": 0.68, "Pd": -1.45, "Cu": -1.28}, "mean_basin_volumes_Å3": {"La": 30.4, "Pd": 27.7, "Cu": 25.3}}, "structure": {"cell": {"a": 7.321, "c": 6.52}, "sites": [["La", "8m", 0.177, 0.3232, 0], ["Pd", "2a", 0, 0, 0.25], ["Cu", "2c", 0.5, 0.5, 0.25]], "relaxed_in": "r²SCAN", "starting_structure": "a calculated one from the Alexandria database"}, "ground_state": {"method": "r²SCAN", "program": "our DFT code", "energy_above_hull_meV_per_atom": 59, "magnetic_order": "antiferromagnetic"}, "notes_on_the_results": {"notes": ["The remaining notes are on the crystal's structure and ground state.", "DFT often gives a metal weak moments that the real one lacks, so this one's may not be real."]}, "run_times": {"this_property": ["Our DFT code, r²SCAN single point with Bader charges, 2 runs (12 atoms, 250 k-points, spin-polarised): 1.8 to 1.9 min each on 16 vCPUs (Intel Xeon)."]}}